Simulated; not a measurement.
{"formula": "BaGaH5", "space_group": "P2_1", "property": "band gap", "method": {"name": "HSE06, without phonons or spin–orbit coupling, but for the values that name the coupling", "program": "dft"}, "notes": ["HSE06's band edges were sought on its k-mesh, at points where the ground state's bands lie at or near their edges, and where its own levels pointed to a narrower gap. So a place that symmetry doesn't fix is usually taken from those bands, and is only rough.", "Coordinates of k are in the reciprocal axes of the conventional cell."], "structure": {"cell": {"a": 4.991, "b": 4.564, "c": 8.623, "beta": 90.03}, "sites": [["Ba", "2a", 0.2491, 0, 0.3375], ["Ga", "2a", 0.2514, 0.0892, 0.8586], ["H", "2a", -0.0037, 0.9839, 0.7627], ["H", "2a", 0.2477, 0.9724, 0.0283], ["H", "2a", 0.2507, 0.4965, 0.5162], ["H", "2a", 0.2513, 0.4359, 0.8415], ["H", "2a", 0.4894, 0.4842, 0.2333]], "relaxed_in": "r²SCAN", "starting_structure": "a calculated one from the Materials Project"}, "values": {"band_gap_eV": 4.17, "gap_type": "indirect", "valence_top_at": "zone-boundary point k = (0, 0, 0.5)", "conduction_bottom_at": "near k = (0, 0.12, 0)", "least_direct_gap_eV": 4.52, "least_direct_gap_at": "near k = (0, 0.1, 0)", "band_gap_with_spin_orbit_eV": 4.17}, "ground_state": {"method": "r²SCAN", "program": "dft", "energy_above_hull_meV_per_atom": 0, "band_gap_eV": 3.59, "magnetic_order": "none"}, "notes_on_the_results": {"notes": ["Spin–orbit coupling doesn't change the gap in r²SCAN on this structure, and so is taken not to change HSE06's.", "The remaining notes are on the crystal's structure and ground state.", "The crystal's structure is within 0.1 Å of space group Pmn2_1."], "on_the_method": {"known_error": "In our tests on crystals other than halides to which it gave 4 to 6 eV, HSE06 missed 14 measured band gaps by 0.4 eV on average, nearly always too narrow, and 28 edges of absorption by as much, either way."}}, "run_times": {"this_property": ["HSE06 single point with band energies (14 atoms, 32 k-points, bands at 6 k-points): 18 s on 16 vCPUs (AMD EPYC).", "r²SCAN+SOC single point with band energies (14 atoms, 48 k-points, with a search for the band edges over many further k-points): 29 s on 16 vCPUs (AMD EPYC).", "Together these used 13 vCPU-minutes.", "Of these, the runs added for a study of the band edges with spin–orbit coupling (methods run: r²SCAN+SOC) used 7.7 vCPU-minutes.", "A calculation may also rest on runs that weren't added for it."]}}